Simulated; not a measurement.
{"formula": "Ba2P2S6", "space_group": "P2_1/c", "property": "point defect", "of": {"defect": "Br on S's site", "site": ["S", "4e", 0.3136, 0.5265, 0.2508]}, "method": {"name": "r²SCAN+rVV10 supercell at one k-point, searched from several starting structures in PBEsol, corrected for its size, and set against HSE06's band edges", "program": "VASP 6.6.1, with our DFT code for the band edges and the permittivity, and pydefect 0.10.1 for the correction", "known_error": "Twenty donors' levels were 0.15 eV from measured ones on average, but the seven deeper than 0.1 eV were 0.4 off and the worst 1.4; formation energies were 0.5 eV off for Schottky and Frenkel pairs, nearly all in halides, and a like calculation of neutral oxygen vacancies was 0.8 eV off."}, "notes": ["Charges from +1 to −1 were calculated, in a supercell of 60 atoms whose images lie 10.1 Å apart. There, at one mean-value k-point, away from Γ, VASP relaxed 13 defect structures with PBEsol, and then, with r²SCAN+rVV10, the best at each charge that the defect held. A relaxation stops, often at its first step in the second functional, once it is predicted to gain under 4 meV more in the first or 8 meV in the second, and that gain is counted. One that runs out of steps may have up to 50 meV left. The size correction (after Kumagai and Oba) uses a static permittivity of 8.2 to 9.1 by axis. Of three sites it is on the one that is lowest at a charge of +1, by 0.01 and 0.02 eV in PBEsol. Its other charges were started only there, and on another site its levels may differ.", "The remaining notes are on the crystal's structure and ground state.", "The gap in r²SCAN+rVV10 is typically 20 to 30% too narrow, by our tests."], "caution": "Some of these results are doubtful; see the notes after them.", "values": {"host_band_gap_eV": 4.3, "stable_charges": [1, 0, -1], "transition_levels": [{"charges": "+1/0", "above_valence_band_eV": 2.13, "below_conduction_band_eV": 2.17}, {"charges": "0/-1", "above_valence_band_eV": 2.22, "below_conduction_band_eV": 2.08}], "formation_energy_with_fermi_level_at_valence_band_top_eV": {"+1": -0.58, "0": 1.54, "-1": 3.76}, "formation_energy_with_fermi_level_in_mid_gap_eV": 1.54, "growth_for_these_energies": {"favours_the_defect": "most", "chemical_potentials_from_elements_at_0_K_eV": {"Br": -1.08, "S": -0.5}, "in_equilibrium_with": ["Br₂ gas at 1000 K and 1 bar", "elemental P", "solid BaBr₂ from the Materials Project"]}, "unpaired_electrons": {"+1": 0, "0": 1, "-1": 0}, "capture_of_a_carrier": {"charge_before": 1, "captures": "electron", "zero_phonon_line_eV": 2.17, "relaxation_energy_eV": 1.12, "mean_phonon_energy_meV": 26, "huang_rhys_factor": 42.3, "classical_barrier_to_nonradiative_capture_eV": 0.25, "emission_peak_if_radiative_eV": 1.05, "emission_width_at_300_K_eV": 0.59}}, "structure": {"cell": {"a": 6.738, "b": 7.568, "c": 11.951, "beta": 123.17}, "sites": [["Ba", "4e", 0.2103, 0.0932, 0.2497], ["P", "4e", 0.1067, 0.6154, 0.061], ["S", "4e", 0.1369, 0.2054, 0.9622], ["S", "4e", 0.283, 0.7023, 0.9784], ["S", "4e", 0.3136, 0.5265, 0.2508]], "relaxed_in": "r²SCAN+rVV10", "starting_structure": "a measured one from the Crystallography Open Database"}, "ground_state": {"method": "r²SCAN+rVV10", "program": "our DFT code", "energy_above_hull_meV_per_atom": 0, "magnetic_order": "none"}, "notes_on_the_results": {"notes": ["Aligned by the mean electrostatic potential, HSE06's valence-band top lies 0.43 eV below r²SCAN+rVV10's, and its conduction-band bottom 0.29 eV above r²SCAN+rVV10's, whose gap is 3.57 eV with the supercell's settings. Unless it is said below, a deep level stays put while those edges move, so its depth changes by that edge's shift.", "At a charge of +1, it has 1 P at 2.32 Å, where S had 1 P at 2.02 Å. At a charge of 0, with one unpaired electron and 65% of the atoms' spin on one P and one Br, it has 1 P at 2.79 Å, 2 Ba at 3.25 to 3.33 Å and 1 S at 3.37 Å, where S had 1 P at 2.02 Å, 2 Ba at 3.25 to 3.35 Å and 1 S at 3.50 Å, and lies 0.6 Å off the site. At a charge of −1, it has 1 P at 3.10 Å, 3 Ba at 3.14 to 3.38 Å and 4 S at 3.16 to 3.32 Å, where S had 1 P at 2.02 Å and 2 Ba at 3.25 to 3.56 Å, and lies 0.9 Å off the site.", "At a charge of +1 the defect can capture an electron from the conduction-band bottom, which frees 2.17 eV. The atoms then move, by 6.0 amu^½ Å in mass-weighted distance, and give 1.12 eV to phonons, so the emission peaks at 1.05 eV. Of that relaxation, 0.16 eV is the correction for the cell's size, mostly for the ions' polarisation beyond it. The motion and its forces are only those within the cell. By the forces that set off that motion, the phonons' mean energy is 26 meV, and so the Huang–Rhys factor is 42. That makes the band 0.41 eV wide at half its height in the cold, and 0.59 eV at 300 K. The two states' parabolas cross 0.25 eV up, which is the classical barrier to capture without light. Any error in HSE06's gap passes into these energies. Stiff modes rule the phonons' mean energy, so the Huang–Rhys factor is a lower bound. The electron is taken from its band's edge, though by this method it first traps itself in this crystal, by 0.58 eV, which would lower the zero-phonon line by as much. In our tests in GaN, this method's emission peaks were 0.15 to 0.9 eV too low.", "Br₂ is taken as no richer than at 1000 K and 1 bar, and all else is at 0 K. With the Fermi level less than 0.58 eV above the valence-band top, or less than 0.53 eV below the conduction-band bottom, its energy is below zero, so it would form until it had pushed the Fermi level back.", "The charge 0 is stable by only 0.05 eV, which is within this method's error, so it may not be stable at all. Only the nearest neighbours are listed, so longer bonds may be left out. HSE06 often makes so wide a gap too narrow, by a few tenths of an eV or, in the widest, by over 2 eV, so levels may lie further from one edge or both than is given, and one just inside the true gap may be missed. The edges' error also passes into the formation energies of charged states, and of those with a shallow or localised carrier."]}, "run_times": {"this_property": ["Our DFT code, r²SCAN single point (20 atoms, 24 k-points): 14 s on 4 vCPUs (AMD EPYC).", "Our DFT code, r²SCAN single point (20 atoms, 72 k-points): 11 s on 16 vCPUs (AMD EPYC).", "Our DFT code, r²SCAN single point with band energies, 2 runs (20 atoms, 24 k-points): 9 s (bands at 31 k-points) and 14 s (bands at 52 k-points) on 16 vCPUs (AMD EPYC).", "Our DFT code, r²SCAN single point with band energies (20 atoms, 36 k-points, bands at 4 k-points): 16 s on 4 vCPUs (AMD EPYC).", "Our DFT code, HSE06 single point with band energies (20 atoms, 12 k-points, bands at 5 k-points): 3.0 min on 16 vCPUs (AMD EPYC).", "Our DFT code, r²SCAN DFPT Γ-point phonons, permittivity and Born charges with their ground state (20 atoms, 24 k-points, further k-points of its own for the field's response): 62 s on 16 vCPUs (AMD EPYC).", "pydefect, finite-size charge corrections, 13 runs: 2 to 3 s each on 4 vCPUs, summing to 27 s.", "Its runs, timed or not, include those on the perfect crystal, and any on an element, but not those behind its hull of competing phases."]}}